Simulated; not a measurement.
{"formula": "BaSr2Zn2Ga2", "space_group": "R-3m", "property": "magnetic ground state among collinear orders", "method": {"name": "r²SCAN+rVV10", "program": "dft", "known_error": "On metals with no moment on V to Ni or in an f shell in our tests, it told rightly whether a magnet has a net moment or is an antiferromagnet in 4 of 7, gave moments to 7 of 18 that have no magnetic order, and made weak magnets' moments several times too large. Its competing phases and elements may have used any of our builds. Put on one zero, their energies agreed within 0.13 meV per atom in nine of ten, but about one magnetic run in fifty ended in another state."}, "notes": ["The moments are spins alone, and a site's is that within a sphere whose radius is about 0.4 of its atom's shortest bond.", "The polarisation is averaged over about 0.1 eV."], "caution": "Some of these results are doubtful; see the notes after them.", "values": {"magnetic_order": "ferromagnetic", "kind_of_order_is_decided_in_this_method": false, "net_moment_μB_per_formula_unit": 0.68, "magnetisation_T": 0.036, "site_moments_μB": {"Ba": 0.04, "Sr": 0.03}, "spin_polarisation_at_fermi_level_percent": 49, "list_of_orders": [{"order": "parallel spins", "energy_meV_per_magnetic_atom": 0}, {"order": "no moments", "energy_meV_per_magnetic_atom": 13.1}]}, "structure": {"cell": {"a": 4.45, "c": 38.546}, "sites": [["Ba", "3a", 0, 0, 0], ["Sr", "6c", 0, 0, 0.1175], ["Zn", "6c", 0, 0, 0.3975], ["Ga", "6c", 0, 0, 0.2688]], "relaxed_in": "r²SCAN+rVV10", "starting_structure": "a calculated one from the Alexandria database"}, "ground_state": {"method": "r²SCAN+rVV10", "program": "dft", "energy_above_hull_meV_per_atom": 31}, "notes_on_the_results": {"notes": ["By their coarse meshes of k-points, the list's energies can be several meV off.", "The magnetic order is undecided, since no order with opposed spins was tried. The values are for parallel spins. DFT often gives a metal weak moments that the real one lacks, so this one's may not be real.", "This is the lowest state found from two collinear starts. The list's distances and energies, per Ba or Sr atom, are from rougher runs with fewer k-points, on the structure relaxed from parallel spins. With the two compared states relaxed and with the full k-points, the best other state lies 9.0 meV per Ba or Sr atom higher. Most of the moment lies outside the spheres of the atoms that count as magnetic, so these energies aren't couplings between those atoms' spins."]}}